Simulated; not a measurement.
{"formula": "Co5Rh", "space_group": "Amm2", "property": "magnetic moments under pressure", "method": {"name": "r²SCAN, from cells of slightly less and more volume with the shape and atoms relaxed, at 0 K", "program": "dft", "known_error": "In our tests of r²SCAN on three strongly magnetic metals, the net moment's fall with pressure was within 12% of the measured one in two of them, but three times too small in YFe₂, and in 29 crystals whose d ln m/d ln V was 1 or more, another meta-GGA found no magnetic order in half, and typically differed by a factor of two in the rest."}, "notes": ["The remaining notes are on the crystal's structure and ground state.", "r²SCAN puts the magnetic metals Cr, Fe and Co too low in energy beside many of their compounds, so one that has been made can seem unstable, most of all where that element is among its competing phases.", "r²SCAN can give a metal moments that are too large, or that the real one lacks, and can choose the wrong order."], "caution": "The crystal's structure or ground state is in some doubt; see the notes after the results.", "values": {"log_moment_slope_with_log_volume": 0.61, "hydrostatic_bulk_modulus_GPa": 222}, "structure": {"cell": {"a": 4.077, "b": 2.574, "c": 12.973}, "sites": [["Co", "2a", 0, 0, 0], ["Co", "2a", 0, 0, 0.3241], ["Co", "2a", 0, 0, 0.6613], ["Co", "2b", 0.5, 0, 0.116], ["Co", "2b", 0.5, 0, 0.7737], ["Rh", "2b", 0.5, 0, 0.4442]], "relaxed_in": "r²SCAN", "starting_structure": "a calculated one from the Alexandria database"}, "ground_state": {"method": "r²SCAN", "program": "dft", "energy_above_hull_meV_per_atom": 45, "magnetic_order": "ferromagnetic"}, "notes_on_the_results": {"notes": ["With 2% less and more volume (steps of 0.02 in ln V), and the shape and atoms relaxed, in the same magnetic order, the pressure changes by +4.70 and −4.18 GPa, which is a bulk modulus of 222 GPa. Each 1% of volume changes a by 0.33%, b by 0.45% and c by 0.22%.", "The integral of the spin density's size, which is 1.93 μB per atom, changes by −1.22% when squeezed and by +1.23% when stretched, so d ln m/d ln V is 0.61. The net moment changes by −0.108 and +0.114 μB per formula unit.", "The remaining notes are on the crystal's structure and ground state.", "Another structure of this formula, one from Alexandria in space group Cm, lies 35 meV per atom below the crystal.", "The ground state leaves out spin–orbit coupling, which is strong on Rh, and can change or remove the moments, and with them the order and any gap."]}, "run_times": {"this_property": ["r²SCAN relaxation in a fixed cell, 8 runs (6 atoms, 1,260 k-points, spin-polarised): from 21 s (1 step) to 81 s (4 steps) on 16 vCPUs (Intel Xeon), summing to 7.5 min."]}}